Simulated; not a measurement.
{"formula": "Nb9Mn2Ge8", "space_group": "Pnma", "property": "relaxed structure and formation energy", "method": {"name": "r²SCAN", "program": "dft", "known_error": "On magnetic metals in our tests, it missed measured formation enthalpies by 0.08 eV per atom and volumes by 2% on average. Its competing phases and elements may have used any of our builds. Put on one zero, their energies agreed within 0.13 meV per atom in nine of ten, but about one magnetic run in fifty ended in another state."}, "notes": ["A learned potential took the relaxation's first steps, and DFT finished it. No distortion of lower symmetry was looked for, except any that an order of spins or orbitals brings, so the crystal may be unstable against one.", "The hull is built from a list of measured and predicted phases of these elements, in the same method. Most of those were relaxed by a learned potential and then loosely by DFT, which in a few left the potential's cell as it was.", "In our tests the cohesive energies of 22 transition metals missed by 0.4 eV per atom on average, and a compound carries its elements' errors in proportion.", "The states at the Fermi level are averaged over about 0.1 eV.", "A label such as Nb1 counts that element's sites, in the structure's order.", "The formation energy is relative to bcc Nb, antiferromagnetic δ-Mn (lower in r²SCAN than its usual form) and diamond Ge.", "Our list of phases has no other structure of this formula, so none was compared.", "r²SCAN can give a metal moments that are too large, or that the real one lacks, and can choose the wrong order."], "values": {"formation_energy_eV_per_atom": -0.427, "energy_above_hull_meV_per_atom": 44, "cohesive_energy_eV_per_atom": 5.45, "band_gap_eV": 0.0, "states_at_fermi_level_per_eV_per_atom": 0.44, "unenhanced_sommerfeld_coefficient_mJ_per_K2_per_mol_of_atoms": 1.03, "density_g_per_cm3": 8.13, "volume_Å3_per_atom": 16.41, "magnetic_order": "antiferromagnetic", "kind_of_order_is_decided_in_this_method": true, "net_moment_μB_per_formula_unit": 0.0, "dimensions_of_bonding": 3, "is_polar": false, "nearest_neighbours_Å": {"Mn–Ge": 2.55, "Nb–Ge": 2.61, "Nb–Nb": 2.61}, "neighbours": {"Nb1": "6 Ge at 2.61 to 3.04 Å, 8 Nb at 2.86 to 3.44 Å and 1 Mn at 3.28 Å", "Nb2": "7 Ge at 2.65 to 2.84 Å, 6 Nb (2 at 3.18, 2 at 3.24 and 2 at 3.38 Å) and 2 Mn at 3.31 Å", "Nb3": "7 Ge at 2.82 to 2.91 Å and 9 Nb at 3.20 to 3.44 Å", "Nb4": "6 Ge at 2.63 to 3.00 Å and 9 Nb at 2.86 to 3.55 Å", "Nb5": "7 Ge at 2.66 to 2.89 Å, 7 Nb at 3.16 to 3.45 Å and 2 Mn at 3.29 Å", "Nb6": "6 Nb (2 at 2.64 to 2.65 and 4 at 3.18 to 3.37 Å), 6 Ge at 2.70 to 2.73 Å and 2 Mn at 3.11 and 3.19 Å", "Nb7": "6 Nb (2 at 2.61 to 2.68 and 4 at 3.16 to 3.23 Å), 5 Ge at 2.64 to 2.71 Å and 2 Mn at 3.02 and 3.06 Å", "Mn1": "6 Ge at 2.55 to 2.83 Å, 1 Mn at 2.82 Å and 7 Nb at 3.02 to 3.29 Å", "Mn2": "6 Ge at 2.56 to 2.81 Å, 1 Mn at 2.82 Å and 6 Nb (2 at 3.06, 2 at 3.11 and 2 at 3.31 Å)", "Ge1": "2 Mn at 2.55 and 2.59 Å, 7 Nb at 2.62 to 2.89 Å and 2 Ge at 3.12 Å", "Ge2": "10 Nb at 2.61 to 3.04 Å", "Ge3 and Ge5": "6 Nb at 2.65 to 2.86 Å, 2 Mn at 2.81 to 2.83 Å and 2 Ge at 3.12 Å", "Ge4": "8 Nb at 2.63 to 2.91 Å, 1 Mn at 2.65 Å and 2 Ge at 3.12 Å", "Ge6": "1 Mn at 2.58 Å and 8 Nb at 2.70 to 2.84 Å", "Ge7": "2 Mn at 2.56 and 2.63 Å, 2 Ge at 2.60 and 2.70 Å and 5 Nb at 2.73 to 2.82 Å"}, "lowest_mixture_of_other_formulas": [{"formula": "Nb5Ge3", "space_group": "I4/mcm", "share_of_atoms": 0.481, "formation_energy_eV_per_atom": -0.555, "structure_is_from": "Alexandria"}, {"formula": "NbMnGe", "space_group": "P-62m", "share_of_atoms": 0.316, "formation_energy_eV_per_atom": -0.433, "structure_is_from": "the Materials Project"}, {"formula": "NbGe2", "space_group": "P6_222", "share_of_atoms": 0.203, "formation_energy_eV_per_atom": -0.329, "structure_is_from": "the Materials Project"}], "energy_above_that_mixture_meV_per_atom": 44}, "measured": ["Measured: volume 16.22 Å³/atom (diffraction)."], "structure": {"cell": {"a": 13.995, "b": 5.294, "c": 16.834}, "sites": [["Nb", "4c", 0.051, 0.25, 0.0938], ["Nb", "4c", 0.1292, 0.25, 0.542], ["Nb", "4c", 0.2474, 0.25, 0.9712], ["Nb", "4c", 0.377, 0.25, 0.4958], ["Nb", "4c", 0.4314, 0.25, 0.6959], ["Nb", "8d", 0.0601, 0.4996, 0.38], ["Nb", "8d", 0.1341, 0.5034, 0.824], ["Mn", "4c", 0.1937, 0.25, 0.2483], ["Mn", "4c", 0.365, 0.25, 0.1595], ["Ge", "4c", 0.0116, 0.25, 0.2461], ["Ge", "4c", 0.0482, 0.25, 0.939], ["Ge", "4c", 0.0833, 0.25, 0.695], ["Ge", "4c", 0.2258, 0.25, 0.4033], ["Ge", "4c", 0.2957, 0.25, 0.8064], ["Ge", "4c", 0.44, 0.25, 0.0195], ["Ge", "8d", 0.2186, 0.5048, 0.1161]], "relaxed_in": "r²SCAN", "before_relaxation": {"source": "a calculated one from the Materials Project", "space_group": "Pnma", "cell": {"a": 14.003, "b": 5.336, "c": 16.849}, "sites": [["Nb", "4c", 0.0495, 0.25, 0.0949], ["Nb", "4c", 0.1291, 0.25, 0.5417], ["Nb", "4c", 0.2471, 0.25, 0.9727], ["Nb", "4c", 0.3743, 0.25, 0.4973], ["Nb", "4c", 0.4332, 0.25, 0.6954], ["Nb", "8d", 0.0588, 0.5004, 0.3798], ["Nb", "8d", 0.1356, 0.5036, 0.8239], ["Mn", "4c", 0.1935, 0.25, 0.2494], ["Mn", "4c", 0.3638, 0.25, 0.1606], ["Ge", "4c", 0.0108, 0.25, 0.247], ["Ge", "4c", 0.0486, 0.25, 0.9397], ["Ge", "4c", 0.0869, 0.25, 0.6944], ["Ge", "4c", 0.2245, 0.25, 0.4026], ["Ge", "4c", 0.2968, 0.25, 0.8053], ["Ge", "4c", 0.4386, 0.25, 0.0202], ["Ge", "8d", 0.2192, 0.5026, 0.1193]]}}, "notes_on_the_results": {"notes": ["The relaxed crystal is itself among the listed phases, one from the Materials Project, and the Materials Project or the COD lists a sample in its space group."]}, "run_times": {"relaxation_and_ground_state": ["The learned potential PET-OMat, first guess at the structure, which DFT may not use (76 atoms): 16 s on 4 vCPUs (Intel Xeon).", "r²SCAN single point, 8 runs (76 atoms, spin-polarised): from 5 s (12 k-points) to 7 s (32 k-points, light settings) on one H100 GPU, summing to 50 s.", "r²SCAN single point, 6 runs (76 atoms, 32 k-points, spin-polarised, light settings): 3.2 to 8.2 min each on 4 vCPUs, summing to 28 min.", "r²SCAN single point, 28 runs (spin-polarised): from 67 s (76 atoms, 32 k-points, light settings) to 5.6 min (152 atoms, 16 k-points, light settings) on 16 vCPUs, summing to 72 min.", "r²SCAN relaxation, 2 runs (76 atoms, 40 k-points, spin-polarised): 11 s (5 steps) and 13 s (6 steps) on one H100 GPU.", "r²SCAN single point with band energies (76 atoms, 84 k-points, bands at 91 k-points, spin-polarised): 16 min on 16 vCPUs (Intel Xeon).", "Together these used 26 vCPU-hours and 74 s of an H100."]}}